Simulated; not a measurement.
{"formula": "Ag7In2Sn2", "space_group": "C2/m", "property": "relaxed structure and formation energy", "method": {"name": "r²SCAN", "program": "dft", "known_error": "On alloys and other crystals with few anions or none in our tests, it missed measured formation enthalpies by 0.05 eV per atom and volumes by 1.5% on average. Its competing phases and elements may have used any of our builds. Put on one zero, their energies agreed within 0.13 meV per atom in nine of ten, but about one magnetic run in fifty ended in another state."}, "notes": ["A learned potential took the relaxation's first steps, and DFT finished it. No distortion of lower symmetry was looked for, except any that an order of spins or orbitals brings, so the crystal may be unstable against one.", "The values with spin–orbit coupling rest on a further run, with no atom moved. All the others leave it out.", "The hull is built from a list of measured and predicted phases of these elements, in the same method. Most of those were relaxed by a learned potential and then loosely by DFT, which in a few left the potential's cell as it was.", "In our tests the cohesive energies of 22 transition metals missed by 0.4 eV per atom on average, and a compound carries its elements' errors in proportion.", "The states at the Fermi level are averaged over about 0.1 eV.", "A label such as Ag1 counts that element's sites, in the structure's order.", "The formation energy is relative to fcc Ag, tetragonal In and grey Sn.", "Our list of phases has no other structure of this formula, so none was compared.", "r²SCAN puts grey tin, the reference for Sn, about 0.1 eV per atom too far below white tin, the metal (against the real difference in Mehl et al., arXiv:2010.07168). So a metal's formation energy can be about 0.1 eV too high for each Sn atom, as our fit to measured intermetallics also finds, with a wide scatter. That changes its energy above the hull only where elemental Sn is a competing phase."], "structure": {"cell": {"a": 9.073, "b": 7.654, "c": 7.383, "beta": 115.41}, "sites": [["Ag", "2a", 0, 0, 0], ["Ag", "4i", 0.2207, 0, 0.4326], ["Ag", "8j", 0.1447, 0.3122, 0.1973], ["In", "4i", 0.3411, 0, 0.1291], ["Sn", "4h", 0, 0.2341, 0.5]], "relaxed_in": "r²SCAN", "before_relaxation": {"source": "a calculated one from the Alexandria database", "space_group": "C2/m", "cell": {"a": 9.189, "b": 7.697, "c": 7.547, "beta": 116.25}, "sites": [["Ag", "2a", 0, 0, 0], ["Ag", "4i", 0.2276, 0, 0.4332], ["Ag", "8j", 0.1463, 0.3121, 0.1983], ["In", "4i", 0.3424, 0, 0.1275], ["Sn", "4h", 0, 0.2277, 0.5]]}}, "values": {"formation_energy_eV_per_atom": 0.082, "energy_above_hull_meV_per_atom": 123, "cohesive_energy_eV_per_atom": 2.77, "band_gap_eV": 0.0, "states_at_fermi_level_per_eV_per_atom": 0.33, "unenhanced_sommerfeld_coefficient_mJ_per_K2_per_mol_of_atoms": 0.77, "density_g_per_cm3": 8.76, "volume_Å3_per_atom": 21.05, "magnetic_order": "none", "formation_energy_with_spin_orbit_eV_per_atom": 0.083, "band_gap_with_spin_orbit_eV": 0.0, "states_at_fermi_level_with_spin_orbit_per_eV_per_atom": 0.33, "dimensions_of_bonding": 3, "is_polar": false, "nearest_neighbours_Å": {"Ag–Ag": 2.81, "Ag–In": 2.82, "Ag–Sn": 2.89}, "neighbours": {"Ag1": "6 Ag (4 at 2.81 and 2 at 2.95 Å) and 2 In at 2.82 Å", "Ag2": "5 Ag (4 at 2.86 and 1 at 2.95 Å), 1 In at 2.88 Å and 4 Sn (2 at 2.89 and 2 at 3.12 Å)", "Ag3": "5 Ag at 2.81 to 2.97 Å, 3 In (1 at 2.86, 1 at 2.95 and 1 at 3.15 Å) and 2 Sn at 3.05 and 3.10 Å", "In": "8 Ag at 2.82 to 3.15 Å and 2 Sn at 3.21 Å", "Sn": "8 Ag at 2.89 to 3.12 Å, 2 In at 3.21 Å and 1 Sn at 3.58 Å"}, "lowest_mixture_of_other_formulas": [{"formula": "Ag3In", "space_group": "Pmmn", "share_of_atoms": 0.545, "formation_energy_eV_per_atom": -0.054, "structure_is_by_analogy": true}, {"formula": "Ag5In", "space_group": "C2/m", "share_of_atoms": 0.273, "formation_energy_eV_per_atom": -0.04, "structure_is_from": "Alexandria"}, {"formula": "Sn", "share_of_atoms": 0.182}], "energy_above_that_mixture_meV_per_atom": 123}, "notes_on_the_results": {"notes": ["No lower state came from starting with parallel spins."]}, "run_times": {"relaxation_and_ground_state": ["The learned potential PET-MAD, first guess at the structure, which DFT may not use (11 atoms): 10 s on 4 vCPUs (AMD EPYC).", "r²SCAN single point, 2 runs (11 atoms): 24 s (144 k-points, light settings) and 28 s (45 k-points, spin-polarised) on 4 vCPUs (Intel Xeon).", "r²SCAN single point, 3 runs (11 atoms): from 5 s to 11 s (both of those: 144 k-points, spin-polarised, light settings) on 16 vCPUs, summing to 24 s.", "r²SCAN relaxation, 2 runs (11 atoms): 27 s (378 k-points, 4 steps) and 29 s (175 k-points, 6 steps) on 16 vCPUs (Intel Xeon).", "r²SCAN single point with band energies (11 atoms, 200 k-points, bands at 298 k-points): 29 s on 16 vCPUs (Intel Xeon).", "r²SCAN single point with density of states (11 atoms, 100 k-points, 800-point k-mesh for the density of states): 22 s on 16 vCPUs (Intel Xeon).", "r²SCAN+SOC single point with density of states (11 atoms, 100 k-points, 800-point k-mesh for the density of states): 33 s on 16 vCPUs (AMD EPYC).", "Together these used 48 vCPU-minutes."]}}